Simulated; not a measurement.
{"formula": "VNi3Ga2", "space_group": "P4/mmm", "property": "magnetic ordering temperature, exchange couplings and magnons", "method": {"name": "r²SCAN linear response, with a classical Monte Carlo", "program": "The DFT code and UppASD 6.0.2"}, "notes": ["The spins are turned slightly, with all the electrons free to relax, and the energy is mapped on E = −Σ J e·e over pairs of unit vectors, so a positive J favours parallel spins.", "The Curie–Weiss temperature is much rougher than an ordering temperature, and can have the wrong sign where couplings compete.", "A coupling's neighbours are the number of such pairs that an atom of its first site has, on average.", "An element's sites are numbered as they come in the structure.", "The remaining notes are on the crystal's structure and ground state.", "r²SCAN can give a metal moments that are too large, or that the real one lacks, and can choose the wrong order."], "caution": "Some of these results are doubtful; see the notes after them.", "values": {"neel_temperature_K": 128, "mean_field_temperature_K": 210, "curie_weiss_temperature_K": 166, "model_keeps_the_order": true, "magnon_bandwidth_meV": 119, "mean_spins_with_what_they_induce_μB": {"V": 2.22}, "chief_couplings": [{"pair": "V–V", "distance_Å": 2.79, "neighbours": 4, "spins": "parallel", "J_meV": 13.6}, {"pair": "V–V", "distance_Å": 3.94, "neighbours": 4, "spins": "parallel", "J_meV": 0.9}, {"pair": "V–V", "distance_Å": 5.57, "neighbours": 4, "spins": "parallel", "J_meV": -5.9}, {"pair": "V–V", "distance_Å": 6.23, "neighbours": 8, "spins": "parallel", "J_meV": 1.1}, {"pair": "V–V", "distance_Å": 7.88, "neighbours": 4, "spins": "parallel", "J_meV": 2.0}, {"pair": "V–V", "distance_Å": 10.08, "neighbours": 8, "spins": "opposed", "J_meV": -0.8}]}, "structure": {"cell": {"a": 2.786, "c": 9.275}, "sites": [["V", "1a", 0, 0, 0], ["Ni", "1d", 0.5, 0.5, 0.5], ["Ni", "2h", 0.5, 0.5, 0.1748], ["Ga", "2g", 0, 0, 0.335]], "relaxed_in": "r²SCAN", "starting_structure": "a calculated one from the Alexandria database"}, "ground_state": {"method": "r²SCAN", "program": "dft", "energy_above_hull_meV_per_atom": 56, "magnetic_order": "antiferromagnetic"}, "notes_on_the_results": {"notes": ["In this calculation it is a metal. The moment on Ni2 (0.44 μB) counts as induced, and not as a spin. Induced moments are by Hirshfeld's partitioning.", "All of one atom's couplings add up to: V +54.3 meV. In such a sum each counts as positive where it favours this order. The model fades them out between 12 and 24 Å, and each sum is of the faded ones, though the chief couplings are given whole. In the model, parallel spins lie 5.6 meV per spin above this order, with the structure held.", "In the model this order is stable against every small turn, so no spiral, canting or other order lies lower.", "Couplings that oppose this order cancel 44% of those that favour it. The Monte Carlo's figure is sensitive to errors in that share.", "The magnons are from linear spin-wave theory without anisotropy, and long waves travel at 7.5 km/s in the fastest direction. The long waves' speed in the slowest direction couldn't be settled. But the long waves depend too much on distant couplings for that to be given as a value. The higher magnons would be broadened by the electrons' spin flips.", "The response is on a k-mesh of 648 points, with a smearing of 0.1 eV.", "A metal's distant couplings converge slowly. In our test on 142 metals of up to 16 atoms, by the force theorem, a k-mesh 1.5 times as fine, with the couplings faded out by 36 Å, changed the mean-field temperature by a median 1%. It changed those stiffnesses and magnon speeds that we would give as values by a median 3%, and one in ten by over 14%, and it reversed the order's stability against small turns in 9 of the metals."]}, "run_times": {"this_property": ["r²SCAN single point (12 atoms, 98 k-points, spin-polarised, light settings): 13 s on 4 vCPUs (AMD EPYC).", "r²SCAN single point with exchange couplings (12 atoms, 648 k-points, spin-polarised): 5.5 min on 16 vCPUs (Intel Xeon).", "UppASD, classical Heisenberg Monte Carlo temperature scan with the model's ground state and spin waves (2 spins and 820 couplings per cell, supercells of some thousands of spins): 7.5 min on 2 vCPUs (AMD EPYC).", "Together these used 1.7 vCPU-hours."]}}